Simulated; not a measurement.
{"formula": "HfO2", "space_group": "Pbca", "property": "point defect", "of": {"defect": "F on O's site", "site": ["O", "8c", 0.1275, 0.7102, 0.3742]}, "method": {"name": "r²SCAN supercell at one k-point, searched from several starting structures in PBEsol, relaxed in VASP, given its energies by single points in our DFT code, corrected for its size, and set against HSE06's band edges, with VASP's changes of energy in a larger supercell of 192 atoms", "program": "VASP 6.6.1 for the supercells' structures, with our DFT code for their energies, our DFT code for the band edges and the permittivity, and pydefect 0.10.1 for the correction", "known_error": "Twenty donors' levels were 0.15 eV from measured ones on average, but the seven deeper than 0.1 eV were 0.4 off and the worst 1.4; formation energies were 0.5 eV off for Schottky and Frenkel pairs, nearly all in halides, and a like calculation of neutral oxygen vacancies was 0.8 eV off; those tests had no larger supercell. All those tests but the oxygen vacancies' had VASP's energies for the supercells, and not our DFT code's. The cells weren't relaxed again in our DFT code, which would usually change the energies only slightly."}, "notes": ["Only the nearest neighbours are listed, so longer bonds may be left out. An element's sites are numbered in the order in which the structure lists them. HSE06 often makes so wide a gap too narrow, by a few tenths of an eV or, in the widest, by over 2 eV, so levels may lie further from one edge or both than is given, and one just inside the true gap may be missed. The edges' error also passes into the formation energies of charged states, and of those with a shallow or localised carrier.", "The remaining notes are on the crystal's structure and ground state.", "The measured crystal that matches it was made under high pressure, and may be only metastable at normal pressure.", "A real form can lie above another if it is made at high pressure or temperature. DFT can also misrank two forms, as r²SCAN puts rutile above anatase, and hcp Co above bcc.", "The gap in r²SCAN is typically 20 to 30% too narrow, by our tests."], "caution": "Some of these results are doubtful; see the notes after them.", "structure": {"cell": {"a": 5.063, "b": 10.012, "c": 5.23}, "sites": [["Hf", "8c", 0.2453, 0.1155, 0.0351], ["O", "8c", 0.0023, 0.0229, 0.7385], ["O", "8c", 0.1275, 0.7102, 0.3742]], "relaxed_in": "r²SCAN", "starting_structure": "a measured one from the Crystallography Open Database"}, "values": {"host_band_gap_eV": 5.97, "stable_charges": null, "transition_levels": [{"charges": "+1/0", "above_valence_band_eV": null, "below_conduction_band_eV": null}, {"charges": "0/-1", "above_valence_band_eV": null, "below_conduction_band_eV": null}], "formation_energy_with_fermi_level_at_valence_band_top_eV": {"+1": -4.37, "0": null, "-1": 6.89}, "formation_energy_with_fermi_level_in_mid_gap_eV": -1.39, "growth_for_these_energies": {"favours_the_defect": "most", "chemical_potentials_from_elements_at_0_K_eV": {"F": -5.07, "O": -5.65}, "in_equilibrium_with": ["solid HfF₄ from the Materials Project", "solid Hf₆O (structure by analogy)"]}, "unpaired_electrons": {"+1": 0, "0": 1, "-1": 0}}, "ground_state": {"method": "r²SCAN", "program": "our DFT code", "energy_above_hull_meV_per_atom": 15, "magnetic_order": "none"}, "notes_on_the_results": {"notes": ["Charges from +1 to −1 were calculated, in a supercell of 96 atoms whose images lie 10.5 Å apart. There, at one mean-value k-point, away from Γ, VASP relaxed 27 defect structures with PBEsol, and then, with r²SCAN, the best at each charge that the defect held. A relaxation stops, often at its first step in the second functional, once it is predicted to gain under 4 meV more in the first or 8 meV in the second, and that gain is counted. One that runs out of steps may have up to 50 meV left. The size correction (after Kumagai and Oba) uses a static permittivity of 19 to 23 by axis. Each of two sites of O had its own search through the charges. The numbers here are for the site O2, on which the defect costs least in r²SCAN, to within 0.05 eV, at a charge of 0.", "Aligned by the mean electrostatic potential, HSE06's valence-band top lies 0.72 eV below r²SCAN's, and its conduction-band bottom 0.46 eV above r²SCAN's, whose gap is 4.79 eV with the supercell's settings. These values leave out spin–orbit coupling, which hardly changes the ground state's gap. Unless it is said below, a deep level stays put while those edges move, so its depth changes by that edge's shift.", "The formation energies and levels are from single points in our DFT code with r²SCAN, at the same k-point, on the structures that VASP relaxed: the perfect cell's and the defect's at charges of +1 and −1, and also as the trapped electron distorts it. The elements' energies are our DFT code's too, as the chemical potentials are. The structures, the spins, the orbitals that decide which states count, the changes in the larger supercell and the relaxation that follows a capture are VASP's. So are r²SCAN's own gap and band edges above. Any other structure's energy is VASP's, plus the two codes' difference at the nearest of those charges.", "With r²SCAN, VASP also relaxed the states that are stable or nearly so in a larger supercell, of 192 atoms whose images lie 14.2 Å apart, and corrected them likewise. That changed their energies by 0.00 eV at +1, −0.01 eV at 0 with the electron trapped and −0.03 eV at −1. The results include those changes, while the structures, the relaxation that follows a capture and any other state's energy are the first cell's. Counting from the valence-band top, the first cell alone gave (+1/0) at 5.57 eV; (0/−1) unsettled at 5.71 eV. Not all of that is settled.", "The charges' crossing (+1/−1) lies 5.63 eV above the valence-band top.", "At a charge of +1, it has 3 Hf at 2.15 to 2.31 Å and 1 O at 2.47 Å, where O had 3 Hf at 2.04 to 2.16 Å and 1 O at 2.52 Å. At a charge of −1, it has 3 Hf at 2.13 to 2.36 Å and 4 O at 2.52 to 2.57 Å, where O had 3 Hf at 2.04 to 2.16 Å and 2 O at 2.52 to 2.73 Å, and lies 0.5 Å off the site. At a charge of 0 the defect has the localised electron. 42% of its orbital is on one Hf, with 29% in all on three more Hf nearby. The first Hf's 6 bonds to O, of 2.09 to 2.17 Å, change by between −0.05 and +0.08 Å, and its bond to F, of 2.15 Å, lengthens by 0.04 Å.", "The following capture's numbers are only for information, and aren't settled, since the energy of one of its two charges isn't. At a charge of 0 the defect can capture a hole from the valence-band top, which frees 5.57 eV. The atoms then move, by 1.8 amu^½ Å in mass-weighted distance, and give 0.74 eV to phonons, so the emission peaks at 4.82 eV. Of that relaxation, 0.26 eV is the correction for the cell's size, mostly for the ions' polarisation beyond it. The motion and its forces are only those within the cell. By the forces that set off that motion, the phonons' mean energy is 66 meV, and so the Huang–Rhys factor is 11. That makes the band 0.52 eV wide at half its height in the cold, and 0.56 eV at 300 K. The two states' parabolas cross 7.8 eV up, which is the classical barrier to capture without light. Any error in HSE06's gap passes into these energies.", "At a charge of −1 the extra electrons spread widely from each of the search's usual starting structures that settled in PBEsol, whose conduction band lies too low. So four distorted starting structures were relaxed again at a k-point where that band lies 0.29 eV higher. The lowest structure that kept those electrons localised was relaxed in r²SCAN at the usual k-point, and kept them there too.", "The levels on the other site are only for information, and are from r²SCAN's energies in the first supercell, counted from HSE06's valence-band top. On O1 it costs 0.41 eV more in mid-gap, and has (+1/0) at 5.63 eV; (0/−1) unsettled at 5.66 eV.", "At a charge of 0 the electron is loosely trapped. In our tests such ones came out up to 1.1 eV deeper than in HSE06, so that charge's energy and levels aren't settled.", "These numbers aren't settled, and are only for information. The charges that came out stable are +1, 0 and −1. With the Fermi level at the valence-band top, the formation energy came out at 1.20 eV at a charge of 0. A localised carrier's energy is from an orbital of the distorted cell without it, and moves with its band edge from r²SCAN to HSE06. Counted from the valence-band top, the runs put the level (+1/0) at 5.57 eV and the level (0/−1) at 5.69 eV.", "F₂ and O₂ are taken as no richer than at 1000 K and 1 bar, and all else is at 0 K. With the Fermi level less than 4.37 eV above the valence-band top its energy is below zero, so it would form until it had pushed the Fermi level back.", "The remaining notes are on the crystal's structure and ground state.", "The crystal lies 15 meV per atom above another structure of this formula, a measured one (COD 1528988) in space group P2_1/c."]}, "run_times": {"this_property": ["Our DFT code, r²SCAN single point, 5 runs: from 24 s (96 atoms, 1 k-point) to 2.5 min (96 atoms, 1 k-point, charged cell) on 4 vCPUs, summing to 6.7 min.", "Our DFT code, HSE06 single point with band energies (24 atoms, 18 k-points, bands at 8 k-points): 4.3 min on 16 vCPUs (Intel Xeon).", "Our DFT code, r²SCAN single point with band energies, 2 runs (24 atoms, 64 k-points): 20 s (bands at 4 k-points) and 28 s (bands at 14 k-points) on 4 vCPUs.", "Our DFT code, r²SCAN DFPT Γ-point phonons, permittivity and Born charges with their ground state (24 atoms, 48 k-points, further k-points of its own for the field's response): 2.5 min on 4 vCPUs (AMD EPYC 9R05).", "pydefect, finite-size charge corrections, 45 runs: 2 to 5 s each on 4 vCPUs, summing to 2.1 min.", "Its runs, timed or not, include those on the perfect crystal, and any on an element, but not those behind its hull of competing phases."]}}